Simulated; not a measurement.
{"material": "Al(001) on V-ended V₂AlC(0001) (211 MAX structure)", "family": "metal films on ceramics with which they would react", "design": {"metal": "Al(001)", "substrate": "V2AlC(0001):V"}, "interface": "Al(001) on V-ended V₂AlC(0001) (211 MAX structure)", "metal_structure": "fcc", "model": "A clean film on a clean face, at 0 K. It is strained to a common cell with at least six of its atoms to a layer, and never to a smaller one or a multiple of that, even where the two lattices match, so it usually meets the face at many different sites. The work of adhesion is the work to part them, or twice the metal's surface energy if that is less. The contact angle follows from it by the Young–Dupré equation.", "method": "r²SCAN+rVV10 with PAW at 450 eV, in the DFT code. The learned potential PET-MAD searched for the face's reconstruction and the film's placing, and DFT relaxed the lowest that it found, with the ceramic's lower half held and the film's outer layers rigid. There is no dipole correction. Each material's crystal and surface energy, and an insulator's band edges, were calculated once beforehand, and aren't among this design's timed runs.", "check_against_measurements": {"summary": "This method failed its check. On 45 pairs that would react, changes in the work of adhesion were 1.3 J/m² from those of liquid drops, mostly read at second hand, where 0.45 was allowed and predicting none gives 0.94. Under half of the large changes had the right sign. The drops' works were divided by 0.78, for temperature. A real drop lies on the products of its reaction, while this film lies on the unreacted crystal. The angle was not scored, and the height and any barrier are unchecked.", "properties": {}}, "warnings": ["This face's ending names its highest atoms, or an ionic crystal's highest cation, which needn't make up its whole outer plane."], "caution": "Some of these results are doubtful; see the notes after them.", "work_of_adhesion_J_per_m2": 2.39, "work_to_part_J_per_m2": 4.34, "work_to_part_before_sides_relax_J_per_m2": 4.64, "work_to_part_by_PET_MAD_J_per_m2": 4.13, "given_back_as_sides_relax_J_per_m2": {"film": 0.22, "ceramic": 0.07}, "contact_angle_degrees": 0, "metal_surface_energy_J_per_m2": 1.2, "ceramic_surface_energy_mean_of_both_faces_J_per_m2": 2.72, "first_layer_above_highest_ceramic_atom_angstrom": 2.09, "first_layer_to_nearest_ceramic_atom": {"Al–Al": {"least_angstrom": 6.66, "mean_angstrom": 6.71, "film_atoms": 11, "film_atoms_near_the_least": 11, "near_means_within_angstrom": 0.35}, "Al–V": {"least_angstrom": 2.63, "mean_angstrom": 2.66, "film_atoms": 11, "film_atoms_near_the_least": 11, "near_means_within_angstrom": 0.35}, "Al–C": {"least_angstrom": 3.55, "mean_angstrom": 3.61, "film_atoms": 11, "film_atoms_near_the_least": 11, "near_means_within_angstrom": 0.35}}, "in_the_top_angstrom_of_a_cell_of_the_bare_face": "1 V", "area_angstrom2": 86.2, "film_principal_strains": [0.0209, -0.0355], "angle_as_laid_between_film_shortest_in_plane_bond_and_face_shortest_repeat_degrees": 13.9, "k_mesh": [3, 3, 1], "crystals": ["V₂AlC is indexed in P63/mmc, with a = 2.880 Å, c = 13.098 Å, as DFT relaxed it. It started from the Materials Project's entry mp-1025497, which PET-MAD relaxed first."], "structure_relaxed_by_PET_MAD": {"cell_angstrom": [[8.64, 0.0, 0.0], [2.88, 9.977, 0.0], [0.0, 0.0, 30.482]], "elements": ["Al", "Al", "Al", "Al", "Al", "Al", "Al", "Al", "Al", "Al", "Al", "Al", "V", "V", "V", "V", "V", "V", "V", "V", "V", "V", "V", "V", "C", "C", "C", "C", "C", "C", "C", "C", "C", "C", "C", "C", "V", "V", "V", "V", "V", "V", "V", "V", "V", "V", "V", "V", "Al", "Al", "Al", "Al", "Al", "Al", "Al", "Al", "Al", "Al", "Al", "Al", "V", "V", "V", "V", "V", "V", "V", "V", "V", "V", "V", "V", "C", "C", "C", "C", "C", "C", "C", "C", "C", "C", "C", "C", "V", "V", "V", "V", "V", "V", "V", "V", "V", "V", "V", "V", "Al", "Al", "Al", "Al", "Al", "Al", "Al", "Al", "Al", "Al", "Al", "Al", "Al", "Al", "Al", "Al", "Al", "Al", "Al", "Al", "Al", "Al", "Al", "Al", "Al", "Al", "Al", "Al", "Al", "Al", "Al", "Al", "Al", "Al", "Al", "Al", "Al", "Al", "Al", "Al", "Al", "Al", "Al", "Al"], "positions_angstrom": [[8.641, 1.662, 5.5], [2.881, 1.662, 5.5], [1.441, 4.156, 5.5], [5.761, 1.662, 5.5], [4.321, 4.156, 5.5], [2.881, 6.65, 5.5], [7.201, 4.156, 5.5], [5.761, 6.65, 5.5], [4.321, 9.144, 5.5], [8.641, 6.65, 5.5], [7.201, 9.144, 5.5], [10.081, 9.144, 5.5], [1.44, 0.832, 7.651], [4.32, 0.832, 7.651], [2.88, 3.326, 7.651], [7.2, 0.832, 7.651], [5.76, 3.326, 7.651], [4.32, 5.82, 7.651], [8.64, 3.326, 7.651], [7.2, 5.82, 7.651], [5.76, 8.314, 7.651], [10.08, 5.82, 7.651], [8.64, 8.314, 7.651], [2.88, 8.314, 7.651], [11.52, 9.976, 8.779], [5.76, 9.976, 8.779], [1.44, 2.494, 8.779], [8.64, 9.976, 8.779], [4.32, 2.494, 8.779], [2.88, 4.988, 8.779], [7.2, 2.494, 8.779], [5.76, 4.988, 8.779], [4.32, 7.482, 8.779], [8.64, 4.988, 8.779], [7.2, 7.482, 8.779], [10.08, 7.482, 8.779], [8.64, 1.663, 9.905], [2.88, 1.663, 9.905], [1.44, 4.157, 9.905], [5.76, 1.663, 9.905], [4.32, 4.157, 9.905], [2.88, 6.651, 9.905], [7.2, 4.157, 9.905], [5.76, 6.651, 9.905], [4.32, 9.145, 9.905], [8.64, 6.651, 9.905], [7.2, 9.145, 9.905], [10.08, 9.145, 9.905], [1.439, 0.834, 12.074], [4.316, 0.834, 12.075], [2.877, 3.326, 12.077], [7.198, 0.833, 12.074], [5.759, 3.327, 12.075], [4.319, 5.818, 12.074], [8.638, 3.328, 12.075], [7.198, 5.817, 12.075], [5.758, 8.312, 12.071], [10.077, 5.817, 12.075], [8.638, 8.312, 12.073], [2.877, 8.313, 12.072], [8.644, 1.67, 14.25], [2.875, 1.665, 14.252], [1.436, 4.153, 14.257], [5.756, 1.668, 14.25], [4.321, 4.153, 14.251], [2.877, 6.643, 14.244], [7.204, 4.15, 14.259], [5.763, 6.648, 14.248], [4.321, 9.147, 14.241], [8.637, 6.64, 14.249], [7.195, 9.146, 14.241], [10.078, 9.145, 14.246], [11.524, 9.98, 15.356], [5.753, 9.98, 15.374], [1.438, 2.493, 15.388], [8.632, 9.986, 15.361], [4.317, 2.497, 15.383], [2.878, 4.983, 15.381], [7.202, 2.49, 15.385], [5.766, 4.985, 15.377], [4.314, 7.482, 15.367], [8.64, 4.98, 15.39], [7.202, 7.481, 15.374], [10.077, 7.477, 15.362], [1.423, 0.824, 16.53], [4.316, 0.829, 16.513], [2.875, 3.32, 16.523], [7.209, 0.838, 16.494], [5.764, 3.328, 16.528], [4.331, 5.813, 16.505], [8.644, 3.317, 16.544], [7.204, 5.815, 16.528], [5.756, 8.316, 16.502], [10.08, 5.83, 16.52], [8.629, 8.322, 16.479], [2.889, 8.315, 16.488], [11.551, 6.683, 18.575], [10.108, 4.226, 18.669], [7.244, 4.154, 18.714], [13.015, 4.182, 18.617], [15.813, 9.161, 18.596], [12.874, 9.085, 18.632], [8.707, 6.798, 18.625], [14.417, 6.624, 18.622], [11.463, 1.689, 18.661], [11.454, 11.519, 18.711], [17.291, 11.565, 18.605], [14.438, 4.968, 20.926], [11.87, 3.93, 20.976], [9.288, 3.065, 20.959], [6.715, 2.266, 20.981], [16.533, 8.428, 20.983], [13.774, 7.732, 20.959], [11.107, 6.753, 21.101], [8.481, 5.691, 21.0], [15.714, 11.151, 20.916], [13.041, 10.44, 20.934], [10.439, 9.54, 20.79], [12.854, 5.819, 22.988], [10.236, 4.912, 22.988], [7.618, 4.005, 22.988], [13.64, 3.098, 22.988], [14.687, 9.447, 22.988], [12.069, 8.54, 22.988], [9.451, 7.633, 22.988], [15.472, 6.726, 22.988], [11.022, 2.191, 22.988], [11.283, 11.261, 22.988], [17.305, 10.354, 22.988], [14.556, 4.912, 24.982], [11.938, 4.005, 24.982], [9.32, 3.098, 24.982], [6.702, 2.191, 24.982], [16.389, 8.54, 24.982], [13.771, 7.633, 24.982], [11.152, 6.726, 24.982], [8.534, 5.819, 24.982], [15.603, 11.261, 24.982], [12.985, 10.354, 24.982], [10.367, 9.447, 24.982]]}, "structure_relaxed_by_DFT": {"cell_angstrom": [[8.64, 0.0, 0.0], [2.88, 9.977, 0.0], [0.0, 0.0, 30.482]], "elements": ["Al", "Al", "Al", "Al", "Al", "Al", "Al", "Al", "Al", "Al", "Al", "Al", "V", "V", "V", "V", "V", "V", "V", "V", "V", "V", "V", "V", "C", "C", "C", "C", "C", "C", "C", "C", "C", "C", "C", "C", "V", "V", "V", "V", "V", "V", "V", "V", "V", "V", "V", "V", "Al", "Al", "Al", "Al", "Al", "Al", "Al", "Al", "Al", "Al", "Al", "Al", "V", "V", "V", "V", "V", "V", "V", "V", "V", "V", "V", "V", "C", "C", "C", "C", "C", "C", "C", "C", "C", "C", "C", "C", "V", "V", "V", "V", "V", "V", "V", "V", "V", "V", "V", "V", "Al", "Al", "Al", "Al", "Al", "Al", "Al", "Al", "Al", "Al", "Al", "Al", "Al", "Al", "Al", "Al", "Al", "Al", "Al", "Al", "Al", "Al", "Al", "Al", "Al", "Al", "Al", "Al", "Al", "Al", "Al", "Al", "Al", "Al", "Al", "Al", "Al", "Al", "Al", "Al", "Al", "Al", "Al", "Al"], "positions_angstrom": [[8.641, 1.662, 5.5], [2.881, 1.662, 5.5], [1.441, 4.156, 5.5], [5.761, 1.662, 5.5], [4.321, 4.156, 5.5], [2.881, 6.65, 5.5], [7.201, 4.156, 5.5], [5.761, 6.65, 5.5], [4.321, 9.144, 5.5], [8.641, 6.65, 5.5], [7.201, 9.144, 5.5], [10.081, 9.144, 5.5], [1.44, 0.832, 7.651], [4.32, 0.832, 7.651], [2.88, 3.326, 7.651], [7.2, 0.832, 7.651], [5.76, 3.326, 7.651], [4.32, 5.82, 7.651], [8.64, 3.326, 7.651], [7.2, 5.82, 7.651], [5.76, 8.314, 7.651], [10.08, 5.82, 7.651], [8.64, 8.314, 7.651], [2.88, 8.314, 7.651], [11.52, 9.976, 8.779], [5.76, 9.976, 8.779], [1.44, 2.494, 8.779], [8.64, 9.976, 8.779], [4.32, 2.494, 8.779], [2.88, 4.988, 8.779], [7.2, 2.494, 8.779], [5.76, 4.988, 8.779], [4.32, 7.482, 8.779], [8.64, 4.988, 8.779], [7.2, 7.482, 8.779], [10.08, 7.482, 8.779], [8.64, 1.663, 9.905], [2.88, 1.663, 9.905], [1.44, 4.157, 9.905], [5.76, 1.663, 9.905], [4.32, 4.157, 9.905], [2.88, 6.651, 9.905], [7.2, 4.157, 9.905], [5.76, 6.651, 9.905], [4.32, 9.145, 9.905], [8.64, 6.651, 9.905], [7.2, 9.145, 9.905], [10.08, 9.145, 9.905], [1.441, 0.838, 12.054], [4.32, 0.838, 12.054], [2.881, 3.33, 12.056], [7.202, 0.838, 12.053], [5.762, 3.331, 12.053], [4.322, 5.822, 12.052], [8.642, 3.33, 12.055], [7.201, 5.82, 12.053], [5.76, 8.317, 12.051], [10.08, 5.82, 12.053], [8.64, 8.316, 12.052], [2.88, 8.318, 12.051], [8.646, 1.676, 14.213], [2.879, 1.676, 14.214], [1.442, 4.163, 14.213], [5.761, 1.677, 14.206], [4.326, 4.166, 14.204], [2.88, 6.656, 14.199], [7.208, 4.161, 14.211], [5.765, 6.66, 14.204], [4.321, 9.158, 14.202], [8.643, 6.652, 14.204], [7.197, 9.158, 14.201], [10.081, 9.157, 14.199], [11.523, 9.99, 15.328], [5.756, 9.988, 15.339], [1.442, 2.503, 15.353], [8.634, 9.996, 15.321], [4.324, 2.509, 15.34], [2.883, 4.999, 15.335], [7.208, 2.496, 15.354], [5.771, 4.996, 15.334], [4.313, 7.495, 15.335], [8.648, 4.992, 15.347], [7.21, 7.494, 15.34], [10.079, 7.489, 15.32], [1.429, 0.832, 16.473], [4.319, 0.842, 16.455], [2.884, 3.341, 16.462], [7.196, 0.832, 16.438], [5.768, 3.338, 16.462], [4.332, 5.82, 16.444], [8.65, 3.339, 16.483], [7.214, 5.821, 16.463], [5.76, 8.318, 16.445], [10.086, 5.845, 16.467], [8.643, 8.339, 16.423], [2.871, 8.326, 16.429], [11.579, 6.693, 18.507], [10.105, 4.251, 18.609], [7.273, 4.166, 18.648], [13.032, 4.182, 18.547], [15.797, 9.198, 18.536], [12.891, 9.106, 18.563], [8.73, 6.821, 18.563], [14.45, 6.618, 18.557], [11.436, 1.728, 18.606], [11.448, 11.531, 18.645], [17.264, 11.604, 18.537], [14.467, 4.924, 20.886], [11.868, 3.936, 20.897], [9.305, 3.047, 20.883], [6.735, 2.196, 20.922], [16.48, 8.427, 20.917], [13.734, 7.696, 20.885], [11.083, 6.712, 21.014], [8.492, 5.682, 20.921], [15.692, 11.16, 20.841], [13.033, 10.411, 20.869], [10.448, 9.466, 20.732], [12.85, 5.809, 22.894], [10.232, 4.902, 22.894], [7.614, 3.995, 22.894], [13.636, 3.088, 22.894], [14.683, 9.437, 22.894], [12.065, 8.53, 22.894], [9.447, 7.623, 22.894], [15.469, 6.716, 22.894], [11.018, 2.181, 22.894], [11.28, 11.251, 22.894], [17.301, 10.344, 22.894], [14.552, 4.902, 24.889], [11.934, 3.995, 24.889], [9.316, 3.088, 24.889], [6.698, 2.181, 24.889], [16.385, 8.53, 24.889], [13.767, 7.623, 24.889], [11.149, 6.716, 24.889], [8.53, 5.809, 24.889], [15.6, 11.251, 24.889], [12.981, 10.344, 24.889], [10.363, 9.437, 24.889]]}, "work_of_adhesion_is_capped": "The calculated work to part is larger than the metal's own work of cohesion, so the work of adhesion is the latter. The work to part is the interface's, and a margin of under about 0.1 J/m² doesn't settle which would break first.", "notes_on_the_results": {"warnings": ["The first layer's atoms have moved sideways against one another by 1.0 Å in rms, so that layer has turned or rearranged under the rest of the film, and the results are for that structure. In PET-MAD this placing takes 4.13 J/m² to part, against a median of 4.13 for all 16.", "Relaxed from where they part, the two sides would give 4.44 J/m². The work to part is less, since a side lies lower when it's relaxed as it was first made.", "By PET-MAD's energies of known phases, these two would react, by 0.08 eV an atom. This is their contact before any new phase has grown."]}, "run_times": ["search of a film's placings with PET-MAD (140 atoms): 161 s on 16 vCPUs (AMD EPYC).", "r²SCAN+rVV10 relaxation of a slab, 5 runs (44 to 140 atoms): 32 to 324 s each on 16 vCPUs (AMD EPYC, Intel Xeon)."]}